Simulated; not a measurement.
{"formula": "Ca3N2", "space_group": "R-3c", "property": "phonon spectrum", "method": {"name": "harmonic phonons by finite displacements in r²SCAN", "program": "The DFT code for the forces and phonopy 4.13 for the interpolation, with our own scripts for the force constants and sums", "known_error": "In our tests of r²SCAN on insulators without moments, the highest optical frequency at Γ, without any longitudinal shift, was typically 1.3% from the measured one (91 crystals) and the entropy at 298 K 1.2% (62), with nine in ten within about 6 and 4%, but one soft polar mode was 30% too low."}, "notes": ["The force constants are from frozen waves at 4 distinct wavevectors, on a superlattice that is at least 12 Å across.", "The LO–TO splitting is from Born charges and ε∞ found by perturbation theory with r²SCAN.", "The optical frequencies at Γ are without the shift of the longitudinal modes.", "The sums over the modes are given whether or not the crystal survives to each temperature, and leave out anharmonicity and thermal expansion.", "An instability between the calculated wavevectors could be missed, as could a weak one to a uniform strain.", "The Debye temperature is that of a Debye spectrum with the same mean frequency, and can lie far from the usual one, which rests on the sound waves.", "The dispersion's lines are in the reciprocal axes of the conventional cell, and run from Γ up to the wave that doubles the primitive cell. A point with * is interpolated, which is least sure for the lowest branches, and can make a real mode imaginary. At ζ = 0 the longitudinal modes have their shift for that direction.", "Wavevectors q are in the reciprocal axes of the conventional cell.", "The remaining notes are on the crystal's structure and ground state.", "A real form can lie above another if it is made at high pressure or temperature. DFT can also misrank two forms, as r²SCAN puts rutile above anatase, and hcp Co above bcc.", "The gap in r²SCAN is typically 20 to 30% too narrow, by our tests."], "caution": "The crystal's structure or ground state is in some doubt; see the notes after the results.", "values": {"has_imaginary_modes": false, "highest_frequency_cm-1": 522, "optical_frequencies_at_gamma_cm-1": [148, 148, 175, 178, 178, 186, 186, 214, 258, 265, 265, 275, 285, 291, 291, 294, 327, 327, 340, 340, 368, 368, 370, 370, 434, 434, 441], "highest_longitudinal_frequency_at_gamma_cm-1": 522, "frequencies_at_zone_boundary_cm-1": {"q = (0, 1/2, 1)": [91, 123, 125, 141, 145, 150, 175, 191, 192, 193, 204, 225, 226, 228, 234, 258, 301, 312, 314, 322, 333, 334, 334, 337, 349, 367, 462, 462, 474, 480], "q = (1/2, 0, 1/2)": [95, 95, 123, 123, 151, 151, 173, 173, 202, 202, 210, 210, 224, 224, 261, 261, 294, 294, 313, 313, 337, 337, 341, 341, 398, 398, 423, 423, 497, 497], "q = (0, 0, 3/2)": [109, 109, 109, 109, 151, 151, 192, 192, 192, 192, 216, 216, 261, 261, 261, 261, 288, 288, 305, 305, 346, 346, 346, 346, 411, 411, 411, 411, 473, 473]}, "dispersion_cm-1": {"(ζ, 0, 0)": {"ζ = 0": [0, 0, 0, 148, 148, 175, 178, 179, 186, 186, 214, 258, 265, 265, 275, 285, 291, 291, 294, 327, 340, 340, 355, 368, 368, 370, 434, 434, 441, 522], "ζ = 3/4*": [82, 99, 126, 135, 150, 150, 172, 177, 185, 198, 223, 231, 238, 244, 264, 266, 286, 298, 302, 328, 330, 337, 346, 354, 357, 394, 431, 449, 473, 484], "ζ = 3/2": [91, 123, 125, 141, 145, 150, 175, 191, 192, 193, 204, 225, 226, 228, 234, 258, 301, 312, 314, 322, 333, 334, 334, 337, 349, 367, 462, 462, 474, 480]}, "(ζ, ζ, 0)": {"ζ = 0": [0, 0, 0, 148, 148, 175, 178, 179, 186, 186, 214, 258, 265, 265, 275, 285, 291, 291, 294, 327, 340, 340, 355, 368, 368, 370, 434, 434, 441, 522], "ζ = 1/3*": [93, 98, 120, 132, 147, 151, 164, 177, 186, 199, 202, 231, 231, 252, 263, 266, 272, 295, 303, 320, 336, 339, 340, 348, 355, 365, 442, 470, 472, 497], "ζ = 1/2": [91, 123, 125, 141, 145, 150, 175, 191, 192, 193, 204, 225, 226, 228, 234, 258, 301, 312, 314, 322, 333, 334, 334, 337, 349, 367, 462, 462, 474, 480]}, "(0, 0, ζ)": {"ζ = 0": [0, 0, 0, 148, 148, 178, 178, 184, 186, 186, 214, 258, 265, 265, 275, 285, 291, 291, 327, 327, 340, 340, 368, 368, 370, 370, 434, 434, 441, 480], "ζ = 3/4*": [57, 57, 99, 141, 141, 177, 177, 180, 187, 198, 198, 257, 257, 269, 270, 280, 280, 292, 310, 326, 334, 334, 357, 357, 388, 388, 428, 428, 457, 480], "ζ = 3/2": [109, 109, 109, 109, 151, 151, 192, 192, 192, 192, 216, 216, 261, 261, 261, 261, 288, 288, 305, 305, 346, 346, 346, 346, 411, 411, 411, 411, 473, 473]}}, "density_of_states": {"bin_width_cm-1": 40, "percent_of_modes": [0, 2, 6, 12, 13, 10, 10, 12, 16, 5, 3, 7, 4, 0]}, "mean_frequency_cm-1": 270, "mean_frequency_by_element_cm-1": {"Ca": 212, "N": 356}, "debye_temperature_of_the_mean_frequency_K": 517, "widest_gap_cm-1": 0, "zero_point_energy_meV_per_atom": 50.1, "vibrational_free_energy_meV_per_atom": {"50 K": 50, "100 K": 48, "200 K": 38, "298 K": 19, "600 K": -80, "1000 K": -269}, "vibrational_entropy_J_per_K_mol_atoms": {"50 K": 1.1, "100 K": 5.1, "200 K": 14.8, "298 K": 22.8, "600 K": 38.8, "1000 K": 51.2}, "isochoric_heat_capacity_J_per_K_mol_atoms": {"50 K": 2.8, "100 K": 9.6, "200 K": 18.1, "298 K": 21.4, "600 K": 24.0, "1000 K": 24.6}, "isochoric_specific_heat_at_298_K_J_per_g_K": 0.721, "mean_on_site_force_constant_N_per_m": {"Ca": 122, "N": 112}, "rms_displacement_along_one_axis_at_298_K_Å": {"Ca": 0.087, "N": 0.091}, "rms_displacement_along_one_axis_at_0_K_Å": {"Ca": 0.049, "N": 0.062}, "rms_displacement_by_axis_at_298_K_Å": {"Ca": {"c": 0.089, "perpendicular to c": 0.086}, "N": {"c": 0.093, "perpendicular to c": 0.09}}}, "measured": ["Measured on Ca3N2 (Ia-3): heat capacity 110.88 J/(mol K), or 22.176 J/(K·mol of atoms) (298.15 K).", "Measured on Ca3N2 (Ia-3): heat capacity 113 J/(mol K), or 22.6 J/(K·mol of atoms) (single crystal, 298 K).", "Measured on Ca3N2 (Ia-3): heat capacity 114 J/(mol K), or 22.8 J/(K·mol of atoms) (298 K).", "Measured on Ca3N2 (Ia-3): standard entropy 25 cal/(mol K) (298 K).", "Measured on Ca3N2 (Ia-3): standard entropy 21 J/(K·mol of atoms) (single crystal, 298 K).", "Measured on Ca3N2 (Ia-3): standard entropy 108 J/(mol K) (298 K)."], "structure": {"cell": {"a": 6.162, "c": 16.507}, "sites": [["Ca", "18e", 0.2991, 0, 0.25], ["N", "12c", 0, 0, 0.1461]], "relaxed_in": "r²SCAN", "starting_structure": "a calculated one from the Materials Project"}, "ground_state": {"method": "r²SCAN", "program": "dft", "energy_above_hull_meV_per_atom": 17, "magnetic_order": "none"}, "notes_on_the_results": {"notes": ["The zone's boundary is listed only where a wave doubles the cell. The softest mode there has 89% of its kinetic energy on Ca and 11% on N. Ca moves furthest.", "The spectrum has no gap wider than 6 cm⁻¹.", "The remaining notes are on the crystal's structure and ground state.", "The crystal lies 17 meV per atom above another structure of this formula, one from the Materials Project in space group Ia-3."]}, "run_times": {"this_property": ["r²SCAN single point, 7 runs (10 atoms, 128 k-points): 21 to 65 s each on 4 vCPUs (AMD EPYC), summing to 3.3 min.", "r²SCAN single point, 19 runs (20 atoms, 64 k-points): 10 to 18 s each on 16 vCPUs (AMD EPYC), summing to 4.5 min.", "r²SCAN DFPT permittivity and Born charges with their ground state (10 atoms, 5×5×5 k-mesh, further k-points of its own for the field's response): 15 s on 16 vCPUs (AMD EPYC).", "phonopy, phonon spectrum and thermal properties from given force constants (10 atoms): 3 s on 4 vCPUs (Intel Xeon).", "phonopy, phonon density of states from given force constants (10 atoms): 3 s on 4 vCPUs (Intel Xeon).", "phonopy, phonon dispersion from given force constants (10 atoms): 1 s on 4 vCPUs (Intel Xeon).", "Together these used 90 vCPU-minutes."]}}